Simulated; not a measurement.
{"formula": "TlAsClF3", "space_group": "P-1", "property": "electric field gradients and quadrupole couplings", "method": {"name": "r²SCAN", "program": "dft", "known_error": "In our tests on 74 crystals, 83 quadrupole couplings of various elements lay typically 10% from the measured ones, and within 25% four times in five, though small ones can be far off."}, "notes": ["The gradients are for atoms at rest. Vzz is the tensor's principal value of largest size. A coupling is the size of eQVzz/h, for the isotope's tabulated quadrupole moment Q (Stone, IAEA, INDC(NDS)-0833, 2021). A site's number counts its element's sites in the structure's order.", "Spin–orbit coupling is left out, which can move the gradients at and beside Tl. In our tests it moved some heavy elements' by next to nothing, and Bi's in Bi₂Se₃ by over half.", "We haven't compared a gradient at Tl with measurement, so the known error doesn't cover it.", "The remaining notes are on the crystal's structure and ground state.", "Without spin–orbit coupling, the gap in r²SCAN of a halide of Tl or Pb is typically about 10% too narrow.", "With spin–orbit coupling a gap in r²SCAN is usually too narrow, so it needn't be nearer the real one than the gap without."], "structure": {"cell": {"a": 4.559, "b": 7.63, "c": 8.404, "alpha": 112.19, "beta": 100.62, "gamma": 102.23}, "sites": [["Tl", "2i", 0.0497, 0.3417, 0.2162], ["As", "2i", 0.3489, 0.1565, 0.7125], ["Cl", "2i", 0.4112, 0.7477, 0.5696], ["F", "2i", 0.2439, 0.7816, 0.2058], ["F", "2i", 0.3022, 0.1247, 0.9047], ["F", "2i", 0.3714, 0.4105, 0.8098]], "relaxed_in": "r²SCAN", "starting_structure": "a guess, made by putting other elements into another crystal's structure, and relaxing or resizing it with learned potentials"}, "values": {"sites": {"Tl": {"Vzz_1e21_V_per_m2": 4.72, "asymmetry": 0.48}, "As": {"Vzz_1e21_V_per_m2": -26.0, "asymmetry": 0.07, "isotope": "75As", "quadrupole_coupling_size_MHz": 195, "highest_NQR_line_MHz": 97.7}, "Cl": {"Vzz_1e21_V_per_m2": -1.73, "asymmetry": 0.52, "Vzz_axis": "at 87° to its shortest bond (to As)", "isotope": "35Cl", "quadrupole_coupling_size_MHz": 3.42, "highest_NQR_line_MHz": 1.79}, "F1": {"Vzz_1e21_V_per_m2": 16.7, "asymmetry": 0.02}, "F2": {"Vzz_1e21_V_per_m2": 15.6, "asymmetry": 0.04}, "F3": {"Vzz_1e21_V_per_m2": 15.3, "asymmetry": 0.11}}}, "ground_state": {"method": "r²SCAN", "program": "dft", "energy_above_hull_meV_per_atom": 0, "magnetic_order": "none"}, "notes_on_the_results": {"notes": ["By Löwdin's projections, Cl's p orbital along the axis of Vzz holds 1.85 electrons, and the two across it 1.83 each on average. These counts move charge from anions to cations, so they compare only between sites with like neighbours, and to about 0.03 electron. In our tests an imbalance of under 0.2 electron followed the gradient poorly."]}, "run_times": {"this_property": ["r²SCAN single point with electric field gradients (12 atoms, 200 k-points): 15 s on 16 vCPUs (Intel Xeon).", "r²SCAN single point (12 atoms, 200 k-points): 20 s on 16 vCPUs (Intel Xeon).", "Together these used 9.3 vCPU-minutes."]}}